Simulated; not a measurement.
{"formula": "PdRhO3", "space_group": "Cmmm", "property": "plasma frequency and Fermi velocity", "method": {"name": "r²SCAN", "program": "The DFT code and BoltzTraP2 26.3.1", "known_error": "In our tests on 28 metals, its plasma frequencies missed the measured ones by 13% in the median and were mostly too high, most of all in the magnets Fe and FeSn, at 1.7 and 2.6 times the measured."}, "notes": ["BoltzTraP2 interpolated the bands from 3750 irreducible k-points. The sums over the Fermi surface are at 300 K, without spin–orbit coupling. The plasma frequency is Drude's, unscreened. All electrons are taken to have one mean free path λ, which isn't calculated. Correlations that make electrons heavier are left out.", "These are the figures of the magnetic order that is given, and can change much with that order.", "The remaining notes are on the crystal's structure and ground state.", "Without a U, r²SCAN can turn an insulating oxide or halide with moments into a metal.", "r²SCAN can give a metal moments that are too large, or that the real one lacks, and can choose the wrong order."], "caution": "Some of these results are doubtful; see the notes after them.", "values": {"plasma_frequency_eV": 1.39, "rms_fermi_velocity_1e5_m_per_s": 1.8, "resistivity_times_mean_free_path_1e-16_ohm_m2": 48.3, "lowest_plasma_frequency_eV": 1.26, "highest_plasma_frequency_eV": 1.61, "resistivity_times_mean_free_path_along_best_axis_1e-16_ohm_m2": 38.3, "resistivity_times_mean_free_path_along_worst_axis_1e-16_ohm_m2": 57.0}, "structure": {"cell": {"a": 7.304, "b": 9.996, "c": 3.066}, "sites": [["Pd", "2a", 0, 0, 0], ["Pd", "2b", 0.5, 0, 0], ["Rh", "4f", 0.25, 0.25, 0.5], ["O", "4j", 0, 0.1441, 0.5], ["O", "8p", 0.1883, 0.3642, 0]], "relaxed_in": "r²SCAN", "starting_structure": "a calculated one from the Alexandria database"}, "ground_state": {"method": "r²SCAN", "program": "dft", "energy_above_hull_meV_per_atom": 82, "magnetic_order": "antiferromagnetic"}, "notes_on_the_results": {"notes": ["The plasma frequency is 1.61 eV along c, 1.27 along a and 1.26 along b, with a root mean square of 1.39. On their own k-mesh, these sums have 0.25 states per eV and atom at the Fermi level.", "The resistivity times λ is 38.3 × 10⁻¹⁶ Ω m² along c, 54.4 along b and 57.0 along a, with a harmonic mean of 48.3.", "In this method it has few carriers, whose number rests on a slight overlap of the bands, so these figures are only rough."]}, "run_times": {"this_property": ["r²SCAN single point with band energies, 12 runs (10 atoms, 784 k-points, spin-polarised): from 16 s (bands at 680 k-points) to 52 s (bands at 750 k-points) on 16 vCPUs, summing to 6.0 min.", "BoltzTraP2, band interpolation and Boltzmann transport, 3 runs (10 atoms, 10 bands): from 7 s (192 irreducible k-points) to 13 s (1,360 irreducible k-points) on 4 vCPUs (Intel Xeon), summing to 27 s.", "BoltzTraP2, band interpolation and Boltzmann transport (10 atoms, 10 bands, 3,750 irreducible k-points): 32 s on 32 vCPUs (AMD EPYC).", "Together these used 1.9 vCPU-hours."]}}